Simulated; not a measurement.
{"formula": "Sc2O2Se", "space_group": "P6_3/mmc", "property": "infrared spectrum", "method": {"name": "r²SCAN, from the harmonic vibrations at Γ and the Born charges", "program": "dft", "known_error": "In our tests of r²SCAN on 200 measured infrared and Raman lines of 41 crystals, half of the frequencies were within 1.6% and nine in ten within 7%, soft ones worst, but no intensity was compared with a measurement."}, "notes": ["By symmetry, the optical modes are 2A1g + 2E1g + 3E2g, seen in Raman spectra alone; 2A2u + 2E1u, seen in infrared spectra alone; and 3B1g + 2B2u + 2E2u, seen in neither.", "Only a few kinds of bond are examined in naming a mode's motion, so it may also stretch others.", "The lines are at their harmonic, transverse frequencies. Stability away from Γ wasn't calculated. Intensities are areas, averaged over directions and for a mole of the formula as it's written. A relative one has the largest as 100, and is null where symmetry forbids the line. Brackets give the direction of the field that is absorbed. Only the main shares of the kinetic energy are given.", "The remaining notes are on the crystal's structure and ground state.", "The gap in r²SCAN is typically 20 to 30% too narrow, by our tests."], "values": {"infrared_active_lines": 4, "strongest_line_cm-1": 391, "its_intensity_km_per_mol": 2832, "total_intensity_km_per_mol": 5119, "highest_polar_longitudinal_frequency_cm-1": 626, "lines": [{"frequency_cm-1": 99, "symmetry": "E2u", "relative_intensity": null, "raman_active": false, "kinetic_energy": "Sc 77%, O 23%"}, {"frequency_cm-1": 110, "symmetry": "E2g", "relative_intensity": null, "raman_active": true, "kinetic_energy": "Se 82%, Sc 16%"}, {"frequency_cm-1": 168, "symmetry": "B1g", "relative_intensity": null, "raman_active": false, "kinetic_energy": "Se 85%"}, {"frequency_cm-1": 172, "symmetry": "E1u (⊥ c)", "relative_intensity": 8, "raman_active": false, "kinetic_energy": "Se 61%, Sc 31%"}, {"frequency_cm-1": 186, "symmetry": "B2u", "relative_intensity": null, "raman_active": false, "kinetic_energy": "Sc 71%, O 29%"}, {"frequency_cm-1": 191, "symmetry": "E1g", "relative_intensity": null, "raman_active": true, "kinetic_energy": "Sc 95%"}, {"frequency_cm-1": 210, "symmetry": "A2u (∥ c)", "relative_intensity": 20, "raman_active": false, "kinetic_energy": "Se 55%, Sc 45%"}, {"frequency_cm-1": 211, "symmetry": "E2g", "relative_intensity": null, "raman_active": true, "kinetic_energy": "Sc 79%, Se 17%"}, {"frequency_cm-1": 350, "symmetry": "A1g", "relative_intensity": null, "raman_active": true, "kinetic_energy": "Sc 91%"}, {"frequency_cm-1": 357, "symmetry": "B1g", "relative_intensity": null, "raman_active": false, "kinetic_energy": "Sc 79%, Se 15%"}, {"frequency_cm-1": 391, "symmetry": "E1u (⊥ c)", "relative_intensity": 100, "raman_active": false, "kinetic_energy": "O 76%, Sc 24%", "motion": "stretches Sc–O"}, {"frequency_cm-1": 392, "symmetry": "E2u", "relative_intensity": null, "raman_active": false, "kinetic_energy": "O 77%, Sc 23%", "motion": "stretches Sc–O"}, {"frequency_cm-1": 438, "symmetry": "A2u (∥ c)", "relative_intensity": 53, "raman_active": false, "kinetic_energy": "O 84%", "motion": "stretches Sc–O"}, {"frequency_cm-1": 453, "symmetry": "E2g", "relative_intensity": null, "raman_active": true, "kinetic_energy": "O 94%", "motion": "stretches Sc–O"}, {"frequency_cm-1": 454, "symmetry": "E1g", "relative_intensity": null, "raman_active": true, "kinetic_energy": "O 95%", "motion": "stretches Sc–O"}, {"frequency_cm-1": 510, "symmetry": "B1g", "relative_intensity": null, "raman_active": false, "kinetic_energy": "O 93%"}, {"frequency_cm-1": 512, "symmetry": "A1g", "relative_intensity": null, "raman_active": true, "kinetic_energy": "O 91%"}, {"frequency_cm-1": 629, "symmetry": "B2u", "relative_intensity": null, "raman_active": false, "kinetic_energy": "O 71%, Sc 29%", "motion": "stretches Sc–O"}]}, "structure": {"cell": {"a": 3.581, "c": 12.879}, "sites": [["Sc", "4f", "1/3", "2/3", 0.1022], ["O", "4f", "1/3", "2/3", 0.5633], ["Se", "2b", 0, 0, 0.25]], "relaxed_in": "r²SCAN", "starting_structure": "a calculated one, made by putting other elements into a structure from the Materials Project or the Crystallography Open Database and relaxing it with the learned potential PET-OMat"}, "ground_state": {"method": "r²SCAN", "program": "dft", "energy_above_hull_meV_per_atom": 0, "magnetic_order": "none"}, "notes_on_the_results": {"notes": ["The Born charges, as means over directions and each element's atoms, are 3.89 for Sc, −2.84 for O and −2.11 for Se."]}, "run_times": {"this_property": ["r²SCAN DFPT Γ-point phonons, permittivity and Born charges with their ground state (10 atoms, 192 k-points, further k-points of its own for the field's response): 33 s on 16 vCPUs (AMD EPYC)."]}}